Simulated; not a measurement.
{"formula": "Ba6AgZn5", "space_group": "Cmmm", "property": "electric field gradients and quadrupole couplings", "method": {"name": "r²SCAN", "program": "dft", "known_error": "In our tests on 74 crystals, 83 quadrupole couplings of various elements lay typically 10% from the measured ones, and within 25% four times in five, though small ones can be far off."}, "caution": "Some of these results are doubtful; see the notes after them.", "values": {"sites": null}, "structure": {"cell": {"a": 5.769, "b": 17.368, "c": 8.14}, "sites": [["Ba", "4k", 0, 0, 0.2508], ["Ba", "8n", 0, 0.3338, 0.2517], ["Ag", "2b", 0.5, 0, 0], ["Zn", "2c", 0.5, 0, 0.5], ["Zn", "4i", 0, 0.1731, 0], ["Zn", "4j", 0, 0.1653, 0.5]], "relaxed_in": "r²SCAN", "starting_structure": "a calculated one from the Alexandria database"}, "ground_state": {"method": "r²SCAN", "program": "dft", "energy_above_hull_meV_per_atom": 37, "magnetic_order": "none"}, "notes_on_the_results": {"notes": ["The gradients are for atoms at rest. Vzz is the tensor's principal value of largest size, in 10²¹ V/m², and η its asymmetry. C_Q is the size of eQVzz/h, for ⁶⁷Zn, which has spin 5/2 and Q = +122 mb (Stone, IAEA, INDC(NDS)-0833, 2021). A site's number counts its element's sites in the structure's order. None is given as a value, since a gradient at Zn didn't settle.", "At Zn1, Vzz = +1.18 along c and η = 0.86, so ⁶⁷Zn has C_Q = 3.48 MHz and its highest NQR line at 0.941 MHz.", "The gradient at Zn2 didn't settle, since its Vzz of about −0.06 changes by 0.08 on a coarser mesh of k-points.", "At Zn3, Vzz = −0.47 along b and η = 0.12, so ⁶⁷Zn has C_Q = 1.39 MHz and its highest NQR line at 0.417 MHz. A coarser mesh of k-points changes it by 20%.", "Vzz at other sites: Ba1 +0.22 (with η = 0.99, so of unsure sign), Ba2 +0.63, Ag −1.78.", "At another element's site that isn't called unsure, a coarser mesh of k-points may change the gradient by up to a quarter, or by 0.04 × 10²¹ V/m² where it is small."]}, "run_times": {"this_property": ["r²SCAN single point with electric field gradients, 2 runs (12 atoms): 14 s (216 k-points) and 22 s (480 k-points) on 16 vCPUs (AMD EPYC)."]}}